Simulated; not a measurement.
{"formula": "V3MnGa", "space_group": "C2/m", "property": "plasma frequency and Fermi velocity", "method": {"name": "r²SCAN", "program": "The DFT code and BoltzTraP2 26.3.1", "known_error": "In our tests on 28 metals, its plasma frequencies missed the measured ones by 13% in the median and were mostly too high, most of all in the magnets Fe and FeSn, at 1.7 and 2.6 times the measured."}, "notes": ["BoltzTraP2 interpolated the bands from 1675 irreducible k-points. The sums over the Fermi surface are at 300 K, without spin–orbit coupling. The plasma frequency is Drude's, unscreened. All electrons are taken to have one mean free path λ, which isn't calculated. Correlations that make electrons heavier are left out.", "These are the figures of the magnetic order that is given, and can change much with that order.", "The remaining notes are on the crystal's structure and ground state.", "r²SCAN can give a metal moments that are too large, or that the real one lacks, and can choose the wrong order.", "r²SCAN's large moments on V made several metals' volumes over 5% too large in our tests."], "values": {"plasma_frequency_eV": 1.01, "rms_fermi_velocity_1e5_m_per_s": 1.26, "resistivity_times_mean_free_path_1e-16_ohm_m2": 65.3, "lowest_plasma_frequency_eV": 0.75, "highest_plasma_frequency_eV": 1.22, "resistivity_times_mean_free_path_along_best_axis_1e-16_ohm_m2": 47.0, "resistivity_times_mean_free_path_along_worst_axis_1e-16_ohm_m2": 113}, "structure": {"cell": {"a": 8.965, "b": 4.207, "c": 7.454, "beta": 103.58}, "sites": [["V", "4i", 0.0569, 0, 0.3602], ["V", "4i", 0.1484, 0, 0.0586], ["V", "4i", 0.2403, 0, 0.7529], ["Mn", "4i", 0.3435, 0, 0.4563], ["Ga", "4i", 0.4516, 0, 0.1602]], "relaxed_in": "r²SCAN", "starting_structure": "a calculated one from the Alexandria database"}, "ground_state": {"method": "r²SCAN", "program": "dft", "energy_above_hull_meV_per_atom": 100, "magnetic_order": "antiferromagnetic"}, "notes_on_the_results": {"notes": ["The plasma frequency is 1.22 eV along b, 0.99 at 20° from c and 0.75 at 20° from the normal to the bc plane, with a root mean square of 1.01. On their own k-mesh, these sums have 0.33 states per eV and atom at the Fermi level.", "The resistivity times λ is 47.0 × 10⁻¹⁶ Ω m² along b, 63.0 at 19° from c and 113 at 19° from the normal to the bc plane, with a harmonic mean of 65.3."]}, "run_times": {"this_property": ["r²SCAN single point with band energies, 11 runs (20 atoms, 384 k-points, spin-polarised): from 74 s (bands at 86 k-points) to 4.0 min (bands at 320 k-points) on 16 vCPUs, summing to 25 min.", "BoltzTraP2, band interpolation and Boltzmann transport, 4 runs (20 atoms, 20 bands): from 6 s (86 irreducible k-points) to 19 s (1,675 irreducible k-points) on 4 vCPUs (AMD EPYC), summing to 40 s.", "Together these used 6.6 vCPU-hours."]}}